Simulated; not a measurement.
{"formula": "La2Mg4IrPd", "space_group": "Amm2", "property": "orbital make-up of the electronic states", "method": {"name": "r²SCAN, with Löwdin's projections of the states", "program": "our DFT code", "known_error": "In our tests on 61 crystals, our DFT code and VASP agreed within 0.05 eV on a centre and 1 point on a share nine times in ten, but another choice of orbitals often changes a share by 10 to 60% of itself, and typically moves a centre by 0.1 eV, or by 0.3 for an early metal's d and 0.7 for a metal's p."}, "notes": ["Our DFT code projects the states on free atoms' orbitals, made orthogonal by Löwdin's method, and our own script averages over energy, so counts and shares are approximate.", "A shell's centre is the mean energy of the middle 80% of its filled states, over all its element's atoms, and its marks are the means around their 10% and 90% points. Its count includes its share of the bonds, so a formally empty shell has one too.", "Energies are from the Fermi level, and states are counted down to −12 eV, or −17 for La 5d. A shell may have gaps between its marks, so its centre is a mean and needn't be a level. Weight in a distant band can pull a mark far out, and the centre too.", "Densities of states are of both spins, and are converged to about 5%, except beside narrow peaks and in dips. Those at the Fermi level are averaged over about 0.1 eV, so beside a steep edge they take in its tail.", "The d shell of La is wide enough to take in part of the neighbours' states, so its weight in the filled states and at the Fermi level can be too high.", "The f shell of La is empty in the free atom, so its count is mixed in from other states, and its weight in the filled states and at the Fermi level depends much on the projection.", "These states are calculated without spin–orbit coupling, which would split Ir 5d."], "caution": "Some of these results are doubtful; see the notes after them.", "values": {"filled_shells": {"La 5d": {"electrons_per_atom": 2.6, "centre_eV": -1.95, "lower_mark_eV": -4.0, "upper_mark_eV": -0.3}, "La 4f": {"electrons_per_atom": 0.2, "centre_eV": -1.52, "lower_mark_eV": -3.4, "upper_mark_eV": -0.2}, "Ir 5d": {"electrons_per_atom": 8.5, "centre_eV": -2.3, "lower_mark_eV": -3.2, "upper_mark_eV": -1.3}, "Pd 4d": {"electrons_per_atom": 9.5, "centre_eV": -3.39, "lower_mark_eV": -3.9, "upper_mark_eV": -2.6}}, "states_at_the_fermi_level_per_eV_per_atom": 0.58, "mean_states_per_eV_per_atom_in_ranges_from_the_fermi_level": {"−1.5 to 0 eV": 0.51, "−0.3 to 0 eV": 0.59, "0 to 0.3 eV": 0.5, "0 to 1.5 eV": 0.58}, "shares_at_the_fermi_level_percent": {"La 5d": 43, "Ir 5d": 8, "La 4f": 5, "Pd 4d": 2, "the rest": 41}, "states_at_the_fermi_level_per_eV_per_atom_of_its_element": {"La 5d": 1.0, "La 4f": 0.13, "Ir 5d": 0.37, "Pd 4d": 0.1}}, "structure": {"cell": {"a": 8.404, "b": 4.247, "c": 10.45}, "sites": [["La", "2a", 0, 0, 0], ["La", "2b", 0.5, 0, 0.1242], ["Mg", "4c", 0.1908, 0, 0.7204], ["Mg", "4c", 0.3012, 0, 0.4076], ["Ir", "2a", 0, 0, 0.2901], ["Pd", "2b", 0.5, 0, 0.8401]], "relaxed_in": "r²SCAN", "starting_structure": "a calculated one from the Open Quantum Materials Database"}, "ground_state": {"method": "r²SCAN", "program": "our DFT code", "energy_above_hull_meV_per_atom": 1, "magnetic_order": "none"}, "notes_on_the_results": {"notes": ["Within 1.5 eV of the Fermi level the density of states, per eV and atom and averaged over about 0.1 eV, is highest (0.82) at +1.10 eV. Within 1.5 eV of the Fermi level it is lowest (0.33) at −1.25 eV.", "The rest of the states lies in shells that aren't named, such as most elements' outer s, or in no orbital, as between the atoms. At the Fermi level it is so large that the named shells are a poor description. Most metals' empty p shells aren't projected on, so their neighbours' counts and shares take in part of that weight."]}, "run_times": {"this_property": ["Our DFT code, r²SCAN single point with density of states (8 atoms, 405 k-points, 2,312-point k-mesh for the density of states): 48 s on 16 vCPUs (AMD EPYC)."]}}